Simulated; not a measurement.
{"formula": "CaZn2N2", "space_group": "P-3m1", "property": "relaxed structure and ground state", "method": {"name": "vdW-DF2", "program": "VASP 6.6.1", "in_general": "The crystal is relaxed with density functional theory in VASP, a plane-wave PAW code, using vdW-DF2, a nonlocal van der Waals functional, with spin. DFT starts from a learned potential's guess (PET-MAD or PET-OMat) where that lies near the starting structure, and from the starting structure too where the guess goes far. A few collinear magnetic orders are tried wherever a moment survives, and the relaxation keeps the starting symmetry unless such an order lowers it. All this is at 0 K, for perfectly ordered crystals, without zero-point energy, spin–orbit coupling or a Hubbard U. VASP gives the energies, forces and stresses, and our own optimiser moves the atoms and the cell, with the stress corrected for the finite cutoff."}, "values": {"volume_Å3_per_atom": 13.45, "density_g_per_cm3": 4.91, "formation_energy_eV_per_atom": -0.437, "band_gap_eV": 0.49, "least_direct_gap_eV": 0.49, "magnetic_order": "none"}, "structure": {"cell": {"a": 3.536, "c": 6.21}, "sites": [["Ca", "1a", 0, 0, 0], ["Zn", "2d", "1/3", "2/3", 0.3564], ["N", "2d", "1/3", "2/3", 0.7462]], "relaxed_in": "vdW-DF2", "starting_structure": "a calculated one from the Materials Project", "before_relaxation": {"space_group": "P-3m1", "cell": {"a": 3.446, "c": 5.99}, "sites": [["Ca", "1a", 0, 0, 0], ["Zn", "2d", "1/3", "2/3", 0.362], ["N", "2d", "1/3", "2/3", 0.7384]]}}, "notes_on_the_results": {"notes": ["Relaxed CaZn₂N₂: space group P-3m1, 5 atoms in the primitive cell, 13.45 Å³ per atom, 4.91 g/cm³", "Neighbours: Ca has 6 N at 2.58 Å and 6 Zn at 3.01 Å [CaN₆ octahedron, angles 87 to 93°]. Zn has 4 N (3 at 2.14 and 1 at 2.42 Å), 3 Zn at 2.71 Å and 3 Ca at 3.01 Å [ZnN₄ tetrahedron, uneven bonds]. N has 4 Zn (3 at 2.14 and 1 at 2.42 Å) and 3 Ca at 2.58 Å. The shortest Ca–Ca distance is 3.54 Å.", "Formation energy: −0.437 eV per atom, from fcc Ca (space group Fm-3m), hcp Zn (space group P6_3/mmc) and N₂ molecules.", "Magnetism: no moments survive from a start with parallel spins.", "Band gap (vdW-DF2): 0.49 eV, direct, at Γ."]}, "run_times": {"this_calculation": ["VASP, vdW-DF2 single point, 3 runs (5 atoms): from 24 s (75 k-points, spin-polarised, light settings) to 37 s (576 k-points) on 16 vCPUs (AMD EPYC), summing to 95 s.", "The learned potential PET-OMat, finite-difference Hessian to precondition DFT's relaxation (5 atoms): 9 s on 4 vCPUs (Intel Xeon).", "VASP, vdW-DF2 relaxation (5 atoms, 196 k-points, 4 steps): 82 s on 16 vCPUs (AMD EPYC).", "VASP, vdW-DF2 single point with band energies (5 atoms, 375 k-points, bands at 205 k-points): 52 s on 16 vCPUs (AMD EPYC).", "Together these used 62 vCPU-minutes."]}}